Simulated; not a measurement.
{"formula": "AgS2", "space_group": "Cc", "property": "elastic stiffness", "method": {"name": "r²SCAN, from the stresses under strains of about 1% with the atoms relaxed, at 0 K", "program": "dft", "known_error": "In our tests of r²SCAN on semiconductors and insulators without moments, the bulk modulus was typically 6% from the measured one (167 crystals), and the shear modulus 4%, mostly too high (57)."}, "notes": ["The constants are the independent ones, in Voigt's notation, with x along a and y in the plane of a and b.", "The first three moduli are a polycrystal's, as Hill's means of Reuss's and Voigt's bounds, and they give the sound speeds and the Debye temperature. The hydrostatic bulk modulus is a single crystal's, in the limit of zero pressure. The minimum conductivity is Cahill's estimate of what vibrations alone would carry in the same solid fully disordered, at high temperature, and isn't the crystal's.", "An elastically stable crystal can still have unstable vibrations.", "The remaining notes are on the crystal's structure and ground state.", "r²SCAN puts Cu's and Ag's filled d levels too high, so such a compound's gap is typically 0.6 to 1.1 eV too narrow, and can close."], "caution": "The crystal's structure or ground state is in some doubt; see the notes after the results.", "values": {"bulk_modulus_GPa": 33.4, "shear_modulus_GPa": 11.1, "young_modulus_GPa": 30.0, "poisson_ratio": 0.35, "elastically_stable": true, "elastic_constants_GPa": {"C11": 56.0, "C12": 32.8, "C13": 19.7, "C22": 66.2, "C23": 26.5, "C33": 38.7, "C44": 10.1, "C55": 10.7, "C66": 14.4, "C15": 5.1, "C25": -5.2, "C35": -5.0, "C46": -5.8}, "density_g_per_cm3": 4.39, "hydrostatic_bulk_modulus_GPa": 31.5, "bulk_modulus_bounds_GPa": [31.5, 35.4], "shear_modulus_bounds_GPa": [9.7, 12.5], "universal_anisotropy_index": 1.6, "bulk_over_shear_modulus": 3.02, "young_moduli_along_x_y_z_GPa": [31.2, 37.1, 25.0], "linear_compressibilities_along_x_y_z_per_TPa": [7.89, 3.67, 20.3], "longitudinal_sound_speed_km_per_s": 3.31, "transverse_sound_speed_km_per_s": 1.59, "mean_sound_speed_km_per_s": 1.79, "debye_temperature_K": 191, "minimum_lattice_thermal_conductivity_W_per_m_K": 0.46}, "structure": {"cell": {"a": 6.387, "b": 11.119, "c": 7.864, "beta": 111.32}, "sites": [["Ag", "4a", 0, 0.0403, 0], ["Ag", "4a", 0.0348, 0.3029, 0.548], ["S", "4a", 0.0312, 0.3655, 0.0825], ["S", "4a", 0.3825, 0.3811, 0.1823], ["S", "4a", 0.4258, 0.0135, 0.1821], ["S", "4a", 0.4682, 0.2767, 0.7259]], "relaxed_in": "r²SCAN", "starting_structure": "a calculated one from the Open Quantum Materials Database"}, "ground_state": {"method": "r²SCAN", "program": "dft", "energy_above_hull_meV_per_atom": 75, "magnetic_order": "none"}, "notes_on_the_results": {"notes": ["The remaining notes are on the crystal's structure and ground state.", "The crystal lies 75 meV per atom above another structure of this formula, one built by analogy in space group Pa-3."]}, "run_times": {"this_property": ["r²SCAN relaxation in a fixed cell for the elastic constants, 9 runs (12 atoms, 80 k-points): from 17 s (4 steps) to 49 s (7 steps) on 16 vCPUs (Intel Xeon), summing to 5.2 min."]}}